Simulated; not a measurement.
{"formula": "Y3Ge5", "space_group": "Fdd2", "property": "vacancy", "of": {"defect": "Y vacancy", "site": ["Y", "16b", 0.0115, 0.1674, 0.5075], "charge": 0}, "method": {"name": "r²SCAN supercell, relaxed in a fixed cell", "program": "dft", "known_error": "In 25 pure metals the vacancy's energy was 0.3 eV from the measured one on average and up to 1.1 eV off; no alloy or metallic compound was checked, and of magnetic compounds only two oxides, whose O vacancies were 0.3 and 0.9 eV too high."}, "notes": ["It is in a supercell of 48 atoms that repeats every 11.1 Å.", "Its cell was run without spin, so no moment was looked for.", "In the compound the chemical potential of Y is at most its element's, and wherever it is lower, the vacancy costs less by as much.", "An element's sites are numbered in the order in which the structure lists them."], "caution": "The crystal's structure or ground state is in some doubt; see the notes after the results.", "values": {"formation_energy_with_its_atom_put_in_its_element_eV": 3.58, "the_same_with_no_atom_moved_eV": 3.83, "element_as": "hcp Y (space group P6_3/mmc, ferromagnetic in r²SCAN, unlike the real metal; the moments lower it by about 40 meV per atom)", "change_of_net_moment_muB": null}, "structure": {"cell": {"a": 5.77, "b": 17.351, "c": 13.749}, "sites": [["Y", "8a", 0, 0, 0], ["Y", "16b", 0.0115, 0.1674, 0.5075], ["Ge", "8a", 0, 0, 0.4439], ["Ge", "16b", -0.0021, 0.1627, 0.0865], ["Ge", "16b", 0.0573, 0.1846, 0.9057]], "relaxed_in": "r²SCAN", "starting_structure": "a calculated one from the Materials Project"}, "ground_state": {"method": "r²SCAN", "program": "dft", "energy_above_hull_meV_per_atom": 0, "magnetic_order": "none"}, "notes_on_the_results": {"notes": ["Of the sites that DFT relaxed, the cheapest is Y2.", "Relaxing moves the nearest atoms: 10 Ge by between 0.22 Å inwards and 0.08 Å outwards.", "A learned potential (PET-OMat) gave DFT its first guesses, and found no other low minimum by pushing the atoms around this vacancy. Also relaxed: Y1, 0.10 eV higher (its largest move is Ge's 0.15 Å).", "The remaining notes are on the crystal's structure and ground state.", "Learned potentials relaxed some other structures of this formula and put them higher, and DFT didn't calculate them, so one may still be lower."]}, "run_times": {"this_property": ["The learned potential PET-OMat, relaxations of a supercell with a vacancy (47 atoms, 2 defect positions): 34 s on 16 vCPUs (AMD EPYC).", "r²SCAN relaxation in a fixed cell, 3 runs (16 k-points): from 49 s (47 atoms, 4 steps) to 66 s (47 atoms, 5 steps) on 16 vCPUs, summing to 2.9 min.", "r²SCAN single point, 6 runs: from 23 s (47 atoms, 16 k-points) to 4.6 min (48 atoms, 192 k-points) on 16 vCPUs (AMD EPYC), summing to 14 min.", "r²SCAN single point (16 atoms, 48 k-points): 21 s on 4 vCPUs (AMD EPYC).", "Together these used 4.7 vCPU-hours.", "Its runs, timed or not, include those on the perfect crystal, but not any shared ones behind its element's energy."]}}